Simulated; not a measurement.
{"formula": "LaSb3O9", "space_group": "Cmcm", "property": "point defect", "of": {"defect": "F on O's site", "site": ["O", "8f", 0, 0.1638, 0.6151]}, "method": {"name": "r²SCAN supercell at one k-point, searched from several starting structures in PBEsol, corrected for its size, and set against HSE06's band edges", "program": "VASP 6.6.1, with our DFT code for the band edges and the permittivity, and pydefect 0.10.1 for the correction", "known_error": "Twenty donors' levels were 0.15 eV from measured ones on average, but the seven deeper than 0.1 eV were 0.4 off and the worst 1.4; formation energies were 0.5 eV off for Schottky and Frenkel pairs, nearly all in halides, and a like calculation of neutral oxygen vacancies was 0.8 eV off."}, "notes": ["The remaining notes are on the crystal's structure and ground state.", "The gap in r²SCAN is typically 20 to 30% too narrow, by our tests."], "caution": "Some of these results are doubtful; see the notes after them.", "structure": {"cell": {"a": 6.556, "b": 8.894, "c": 11.816}, "sites": [["La", "4c", 0, 0.2552, 0.25], ["Sb", "4a", 0, 0, 0], ["Sb", "8f", 0, 0.3783, 0.5917], ["O", "4c", 0, 0.5607, 0.25], ["O", "8f", 0, 0.1638, 0.6151], ["O", "8f", 0, 0.3961, 0.074], ["O", "16h", 0.196, 0.112, 0.0984]], "relaxed_in": "r²SCAN", "starting_structure": "a measured one from the Crystallography Open Database"}, "values": {"host_band_gap_eV": 3.51, "stable_charges": [1, 0], "further_charges_may_be_stable": true, "transition_levels": [{"charges": "+1/0", "above_valence_band_eV": null, "below_conduction_band_eV": null}], "formation_energy_with_fermi_level_at_valence_band_top_eV": {"+1": -1.6, "0": null, "-1": 4.94}, "formation_energy_with_fermi_level_in_mid_gap_eV": 0.15, "growth_for_these_energies": {"favours_the_defect": "most", "chemical_potentials_from_elements_at_0_K_eV": {"F": -2.88, "O": -1.1}, "in_equilibrium_with": ["solid LaF₃ from the Materials Project", "solid SbO₂ from the Materials Project"]}, "unpaired_electrons": {"+1": 0, "0": 1}}, "ground_state": {"method": "r²SCAN", "program": "our DFT code", "energy_above_hull_meV_per_atom": 0, "magnetic_order": "none"}, "notes_on_the_results": {"notes": ["Charges from +1 to −1 were calculated, in a supercell of 104 atoms whose images lie 11.0 Å apart. There, at one mean-value k-point, away from Γ, VASP relaxed 13 defect structures with PBEsol, and then, with r²SCAN, the best at each charge that the defect held. A relaxation stops, often at its first step in the second functional, once it is predicted to gain under 4 meV more in the first or 8 meV in the second, and that gain is counted. One that runs out of steps may have up to 50 meV left. The size correction (after Kumagai and Oba) uses a static permittivity of 12.7 to 19.9 by axis. Of three sites it is on the one that is lowest at a charge of +1, by 0.02 and 0.04 eV in PBEsol. Its other charges were started only there, and on another site its levels may differ. Of the five sites that O has, only three were calculated.", "Aligned by the mean electrostatic potential, HSE06's valence-band top lies 0.87 eV below r²SCAN's, and its conduction-band bottom 0.28 eV above r²SCAN's, whose gap is 2.37 eV with the supercell's settings. These values leave out spin–orbit coupling, which hardly changes the ground state's gap. Unless it is said below, a deep level stays put while those edges move, so its depth changes by that edge's shift.", "It isn't known whether the defect can turn negative.", "At a charge of +1, it has 2 Sb at 2.02 to 2.19 Å, where O had 2 Sb at 1.93 to 1.99 Å. At a charge of 0 the defect has the localised electron. 32% of its orbital is on one Sb, with 43% in all on four O nearby. The Sb's 5 bonds to O, of 1.94 to 1.98 Å, lengthen by between 0.03 and 0.12 Å, and its bond to F, of 2.19 Å, lengthens by 0.32 Å.", "At a charge of −1 it or the atoms near it can rearrange, but the best such structure that was found misses being stable by 0.02 eV where it comes nearest: it has 1 Sb at 1.94 Å, where O had 2 Sb at 1.93 to 1.99 Å (of which 1 Sb is now 2.68 Å away), and lies 0.6 Å off the site.", "The following capture's numbers are only for information, and aren't settled, since the energy of one of its two charges isn't. At a charge of 0 the defect can capture a hole from the valence-band top, which frees 3.01 eV. The atoms then move, by 2.5 amu^½ Å in mass-weighted distance, and give 1.36 eV to phonons, so the emission peaks at 1.65 eV. Of that relaxation, 0.31 eV is the correction for the cell's size, mostly for the ions' polarisation beyond it. The motion and its forces are only those within the cell. By the forces that set off that motion, the phonons' mean energy is 61 meV, and so the Huang–Rhys factor is 22. That makes the band 0.68 eV wide at half its height in the cold, and 0.75 eV at 300 K. The two states' parabolas cross 0.50 eV up, which is the classical barrier to capture without light. Any error in HSE06's gap passes into these energies.", "At a charge of 0 the electron is loosely trapped. In our tests such ones came out up to 1.1 eV deeper than in HSE06, so that charge's energy and levels aren't settled.", "These numbers aren't settled, and are only for information. With the Fermi level at the valence-band top, the formation energy came out at 1.41 eV at a charge of 0. A localised carrier's energy is from an orbital of the distorted cell without it, and moves with its band edge from r²SCAN to HSE06. Counted from the valence-band top, the runs put the level (+1/0) at 3.01 eV.", "F₂ and O₂ are taken as no richer than at 1000 K and 1 bar, and all else is at 0 K. With the Fermi level less than 1.60 eV above the valence-band top its energy is below zero, so it would form until it had pushed the Fermi level back.", "Only the nearest neighbours are listed, so longer bonds may be left out. HSE06 often makes so wide a gap too narrow, by a few tenths of an eV or, in the widest, by over 2 eV, so levels may lie further from one edge or both than is given, and one just inside the true gap may be missed. The edges' error also passes into the formation energies of charged states, and of those with a shallow or localised carrier.", "The remaining notes are on the crystal's structure and ground state.", "The crystal's relaxation began in space group P2_1/m with 26 atoms in the primitive cell, and ended within 0.03 Å of the higher symmetry of space group Cmcm."]}, "run_times": {"this_property": ["Our DFT code, r²SCAN single point (26 atoms, 24 k-points): 29 s on 4 vCPUs (Intel Xeon).", "Our DFT code, r²SCAN single point (26 atoms, 120 k-points): 14 s on 16 vCPUs (AMD EPYC).", "Our DFT code, HSE06 single point (26 atoms, 24 k-points): 1.8 min on 16 vCPUs (AMD EPYC).", "Our DFT code, r²SCAN single point with band energies (26 atoms, 72 k-points, bands at 4 k-points): 9 s on 16 vCPUs (AMD EPYC).", "Our DFT code, r²SCAN DFPT Γ-point phonons, permittivity and Born charges with their ground state (26 atoms, 48 k-points, further k-points of its own for the field's response): 2.1 min on 16 vCPUs (AMD EPYC).", "pydefect, finite-size charge corrections, 18 runs: 2 to 4 s each on 4 vCPUs, summing to 43 s.", "Its runs, timed or not, include those on the perfect crystal, and any on an element, but not those behind its hull of competing phases."]}}